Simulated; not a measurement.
{"formula": "Hg2CdTe2S", "space_group": "Cmc2_1", "property": "band gap under pressure", "method": {"name": "r²SCAN+rVV10, from cells of slightly less and more volume with the shape and atoms relaxed, at 0 K", "program": "dft", "known_error": "In our tests of r²SCAN on nine mostly stiff crystals without moments, the gap's dE/d ln V was on average 1.0 eV from the measured one and its dE/dP 7 meV per GPa, though a soft crystal's error per GPa can be many times that."}, "notes": ["The remaining notes are on the crystal's structure and ground state.", "The ground state's two gaps alone don't show whether spin–orbit coupling has inverted the bands.", "With spin–orbit coupling a gap in r²SCAN+rVV10 is usually too narrow, unless the bands are inverted, so it needn't be nearer the real one than the gap without."], "caution": "Some of these results are doubtful; see the notes after them.", "structure": {"cell": {"a": 13.361, "b": 7.68, "c": 7.307}, "sites": [["Hg", "8b", 0.1575, 0.1805, 0], ["Cd", "4a", 0, 0.3595, 0.4562], ["Te", "8b", 0.1608, 0.1709, 0.6125], ["S", "4a", 0, 0.3436, 0.1097]], "relaxed_in": "r²SCAN+rVV10", "starting_structure": "a calculated one from the Alexandria database"}, "values": {"gap_slope_with_pressure_meV_per_GPa": 50.5, "gap_slope_with_log_volume_eV": -2.43, "least_direct_gap_slope_with_log_volume_eV": -2.43, "hydrostatic_bulk_modulus_GPa": 48.2}, "ground_state": {"method": "r²SCAN+rVV10", "program": "dft", "energy_above_hull_meV_per_atom": 56, "band_gap_eV": 0.21, "band_gap_with_spin_orbit_eV": 0.06, "magnetic_order": "none"}, "notes_on_the_results": {"notes": ["With 1% less and more volume (steps of 0.01 in ln V), and the shape and atoms relaxed, the pressure changes by +0.49 and −0.47 GPa, which is a bulk modulus of 48.2 GPa. Each 1% of volume changes a by 0.35%, b by 0.36% and c by 0.29%.", "The r²SCAN+rVV10 gap changes by +24 meV when squeezed and by −24 meV when stretched, so dE/d ln V is −2.43 eV and dE/dP is 50.5 meV per GPa.", "The gap stays direct, so the least direct gap has nearly the same slope.", "Spin–orbit coupling more than halves the gap in r²SCAN+rVV10, so these values, which leave it out, may be far off.", "The remaining notes are on the crystal's structure and ground state.", "In r²SCAN+rVV10, a gap as narrow as this crystal's is often half the real one, or less."]}, "run_times": {"this_property": ["r²SCAN+rVV10 relaxation in a fixed cell, 6 runs (12 atoms, 5×5×5 k-mesh): from 15 s (1 step) to 48 s (6 steps) on 16 vCPUs (AMD EPYC), summing to 3.1 min.", "r²SCAN+rVV10 single point with band energies, 3 runs (12 atoms, 72 k-points, bands at 76 k-points): 19 to 25 s each on 16 vCPUs (AMD EPYC), summing to 66 s.", "Together these used 67 vCPU-minutes."]}}